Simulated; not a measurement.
{"formula": "Mg2GaAs", "space_group": "R-3m", "property": "optical response and colour of a metal", "method": {"name": "r²SCAN", "program": "dft", "known_error": "In our tests on 21 metals, its reflectance near 633 nm missed the measured one by 4 percentage points in the median, but by 19 to 28 in copper, TiN and AuAl₂, and in an earlier test by 38 in VN."}, "notes": ["The spectrum is that of independent particles, without local fields or spin–orbit coupling. The free electrons' damping isn't calculated, but taken as 0.1 eV. The transitions between bands are smeared by 0.1 eV, and their lifetimes, which would smooth peaks and dips, are left out.", "A reflectance is a flat surface's at normal incidence, and the colour is that of its mirror reflection in daylight. They and ε are means over polarisations. The film is free-standing and has that mean ε, and the sunlight is AM1.5G. The sphere is far smaller than the wavelength, and a value for a range is a mean over photon energy. The dip is the lowest clear local minimum from 390 to 750 nm, and its place is only rough.", "The lowest plasmon is taken as the first energy at which ε₁ rises through zero with an ε₂ under 2, or under 5 if that zero is sharp. The strongest peak of energy loss can lie far higher. Over 8 eV ε₁ often grazes zero, so the plasmon can be many eV wide, and another zero could have counted. Its energy hasn't been tested against measurement."], "values": {"unscreened_plasma_energy_of_free_electrons_eV": 3.4, "least_unscreened_plasma_energy_over_polarisations_eV": 1.67, "polarisation_of_plasmon_and_onset": "across c", "lowest_plasmon_eV": 14.07, "interband_onset_eV": 0.79, "reflectance_percent": {"450 nm": 43, "550 nm": 36, "633 nm": 34, "650 nm": 34}, "permittivity_at_633_nm": {"ε1": 8.0, "ε2": 7.8}, "dip_in_reflectance": {"wavelength_nm": 610, "reflectance_percent": 34}, "interband_ε2": {"0.5 eV": 0.48, "0.75 eV": 0.69, "1 eV": 3.6, "1.25 eV": 6.9, "1.5 eV": 12, "2 eV": 7.4, "3 eV": 16, "5 eV": 10}, "colour_CIELAB": {"L*": 66, "a*": 1, "b*": -8, "C*": 8}, "sunlight_absorbed_by_an_opaque_piece_percent": 60, "daylight_through_a_10_nm_film_percent": 42, "width_of_hyperbolic_range_eV": 0.37, "absorption_of_a_small_sphere_in_water_um2_per_um3": {"400 to 700 nm": 10, "700 to 1350 nm": 6.1}, "mean_interband_ε2_from_800_to_2500_nm": 4.8}, "structure": {"cell": {"a": 4.208, "c": 33.739}, "sites": [["Mg", "6c", 0, 0, 0.0985], ["Mg", "6c", 0, 0, 0.3052], ["Ga", "6c", 0, 0, 0.1786], ["As", "6c", 0, 0, 0.3875]], "relaxed_in": "r²SCAN", "starting_structure": "a calculated one from the Alexandria database"}, "ground_state": {"method": "r²SCAN", "program": "dft", "energy_above_hull_meV_per_atom": 92, "magnetic_order": "none"}, "notes_on_the_results": {"notes": ["The free electrons' plasma energy is 3.40 eV (4.0 across c and 1.7 along c). The plasmon is given for light polarised across c, where the crystal conducts best. That polarisation's ε₁ first rises through zero at 0.92 eV, but with an ε₂ of 5.1 that is too damped to count as a plasmon. The lowest zero that is sharp, or has little loss, is the plasmon at 14.07 eV.", "Up to 8 eV, the mean ε₂ of the transitions between bands has local peaks of 12 at 1.5 eV and 16 at 2.9 eV. For light polarised across c, the ε₂ of the transitions between bands first reaches 1 at 0.79 eV. A clear window, in which it stays under 1 just above the plasmon, is looked for only where the plasmon lies under 5 eV.", "At 633 nm, depending on the polarisation, it reflects 33% across c and 36% along c, a contrast of 4 points by the unrounded values.", "Between 0.5 and 5 eV, a small sphere of it in water absorbs with its most prominent peak at 0.85 eV, where its cross-section for each volume is 14 μm² per μm³ and ε is −3.7 + 4.3i for the polarisation that absorbs most. By 5 eV that cross-section has risen further, to 51. The sphere's plasmon needs ε₁ near −3.5 and a small ε₂.", "From 0.47 eV to 0.84 eV the crystal is hyperbolic: ε₁ is negative for one polarisation and positive for another, and in both larger in size than ε₂. The loss matters least at 0.56 eV, where ε is −34 + 9.5i across c and 6.9 + 1.8i along c. Its lower end is set by the positive ε₁, and just beyond it ε is 2.7 + 2.8i along c. Its upper end is set by the negative ε₁, and just beyond it ε is −3.7 + 4.3i across c."]}, "run_times": {"this_property": ["r²SCAN single point with independent-particle optics (8 atoms, 432 k-points, 99 bands, k·p interpolation between the k-points): 1.8 min on 4 vCPUs (Intel Xeon)."]}}